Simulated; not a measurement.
{"formula": "Ca2TiVO6", "space_group": "P2_1/m", "property": "relaxed structure and formation energy", "method": {"name": "r²SCAN+U (U = 1.4 eV on Ti and 1 eV on V)", "program": "dft", "known_error": "On oxides and halides with a U in our tests, it missed measured formation enthalpies by 0.03 eV per atom and volumes by 1% on average. Its competing phases and elements may have used one too. Put on one zero, their energies agreed within 0.13 meV per atom in nine of ten, but about one magnetic run in fifty ended in another state."}, "notes": ["A learned potential took the relaxation's first steps, and DFT finished it. No distortion of lower symmetry was looked for, except any that an order of spins or orbitals brings, so the crystal may be unstable against one.", "The hull is built from a list of measured and predicted phases of these elements, in the same method. Most of those were relaxed by a learned potential and then loosely by DFT, which in a few left the potential's cell as it was.", "The energies of the metals with a U, and of O₂, F₂ and Cl₂, each have a shift that is fitted to measured formation enthalpies.", "A label such as Ca1 counts that element's sites, in the structure's order.", "The formation energy is relative to fcc Ca, Ti's fitted energy, V's fitted energy and O₂'s fitted energy.", "In our tests on six oxides and oxyhalides of Ti or V with one d electron, the gap in r²SCAN with a U was 0.1 to 0.7 eV too narrow in three, but about 0.8 too wide in the three whose measured gaps are only 0.1 to 0.2 eV.", "r²SCAN+U can choose the wrong magnetic order, or give one to a crystal that really has none.", "A U can give moments to a compound with one d electron that really has none, as it does the metal SrVO₃, and VO₂, whose ions really pair."], "caution": "Some of these results are doubtful; see the notes after them.", "structure": {"cell": {"a": 5.316, "b": 7.618, "c": 5.424, "beta": 90.95}, "sites": [["Ca", "2e", 0.0092, 0.25, 0.5408], ["Ca", "2e", 0.4949, 0.25, 0.0423], ["Ti", "2a", 0, 0, 0], ["V", "2d", 0.5, 0, 0.5], ["O", "2e", 0.5736, 0.25, 0.4828], ["O", "2e", 0.9264, 0.25, 0.9787], ["O", "4f", 0.2167, 0.04, 0.2948], ["O", "4f", 0.2884, 0.0372, 0.7915]], "relaxed_in": "r²SCAN+U (U = 1.4 eV on Ti and 1 eV on V)", "before_relaxation": {"source": "a calculated one from the Open Quantum Materials Database", "space_group": "P2_1/m", "cell": {"a": 5.326, "b": 7.595, "c": 5.478, "beta": 90.1}, "sites": [["Ca", "2e", 0.0164, 0.25, 0.5492], ["Ca", "2e", 0.4935, 0.25, 0.049], ["Ti", "2a", 0, 0, 0], ["V", "2d", 0.5, 0, 0.5], ["O", "2e", 0.5862, 0.25, 0.4814], ["O", "2e", 0.9217, 0.25, 0.9814], ["O", "4f", 0.2114, 0.0404, 0.2949], ["O", "4f", 0.2928, 0.0415, 0.7932]]}}, "values": {"formation_energy_eV_per_atom": -3.19, "energy_above_hull_meV_per_atom": 10, "band_gap_eV": 0.67, "gap_is_direct": false, "least_direct_gap_eV": 0.87, "density_g_per_cm3": 4.16, "volume_Å3_per_atom": 10.98, "magnetic_order": "antiferromagnetic", "kind_of_order_is_decided_in_this_method": true, "net_moment_μB_per_formula_unit": 0.0, "dimensions_of_bonding": 3, "is_polar": false, "nearest_neighbours_Å": {"V–O": 1.88, "Ti–O": 1.94, "Ca–O": 2.33}, "neighbours": {"Ca1 and Ca2": "10 O (8 at 2.33 to 2.67 and 2 at 3.02 to 3.07 Å) [2 more O at 3.23 to 3.27 Å]", "Ti": "6 O (2 at 1.94, 2 at 1.95 and 2 at 1.98 Å) [TiO₆ octahedron]", "V": "6 O (2 at 1.88, 2 at 1.95 and 2 at 1.98 Å) [VO₆ octahedron]", "O1": "2 V at 1.95 Å (156° apart) and 4 Ca (2 at 2.33 to 2.42 and 2 at 3.02 to 3.07 Å)", "O2": "2 Ti at 1.95 Å (156° apart) and 4 Ca (2 at 2.33 to 2.42 and 2 at 3.04 to 3.07 Å)", "O3 and O4": "1 V at 1.88 to 1.98 Å, 1 Ti at 1.94 to 1.98 Å (V–O–Ti 154 to 156°) and 3 Ca at 2.37 to 2.67 Å"}, "shortest_distances_of_other_pairs_Å": {"Ca–V": 3.13, "Ca–Ti": 3.14, "Ca–Ca": 3.72, "Ti–V": 3.77, "Ti–Ti": 3.81, "V–V": 3.81}, "lowest_mixture_of_other_formulas": [{"formula": "CaTiO3", "space_group": "Pnma", "share_of_atoms": 0.5, "formation_energy_eV_per_atom": -3.455, "structure_is_from": "the Materials Project"}, {"formula": "CaVO3", "space_group": "P2_1/c", "share_of_atoms": 0.5, "formation_energy_eV_per_atom": -2.946, "structure_is_from": "the Materials Project"}], "energy_above_that_mixture_meV_per_atom": 10}, "notes_on_the_results": {"notes": ["Through its 10 O, each Ca shares faces with 2 Ca, 2 Ti and 2 V, edges with 4 Ca, 2 Ti and 2 V, and corners with 8 Ca. Through its 6 O, Ti shares faces with 4 Ca, edges with 4 Ca, and corners with 2 Ti (Ti–O–Ti 156°) and 4 V. Through its 6 O, V shares faces with 4 Ca, edges with 4 Ca, and corners with 4 Ti and 2 V (V–O–V 156°).", "Another structure of this formula, one from Alexandria in space group P2_1/c, lies 4 meV per atom below the crystal, which counts as a tie, and has nearly the same volume.", "Occupations of the d shells' natural orbitals, out of 1 for each spin, with U = 1.4 eV on Ti and 1 eV on V: Ti, 0.30, 0.28, 0.19 × 2, 0.17 in both spins; V, majority 0.97, 0.35, 0.30, 0.23, 0.21 and minority 0.31, 0.29, 0.19, 0.18, 0.14.", "The electrons with a U may settle in several states, and this is the lowest that a search found in this cell.", "The band gap is indirect, from the zone-boundary point k = (0.5, 0.5, 0) to Γ. The least direct gap lies at a point near k = (0.26, 0, −0.27). Here k is in the reciprocal axes of the conventional cell."]}, "run_times": {"relaxation_and_ground_state": ["The learned potential PET-OMat, first guess at the structure, which DFT may not use (20 atoms): 10 s on 4 vCPUs (AMD EPYC).", "r²SCAN+U single point, 5 runs (20 atoms): from 16 s (24 k-points, spin-polarised, light settings) to 28 s (36 k-points, spin-polarised) on 4 vCPUs (AMD EPYC), summing to 1.7 min.", "r²SCAN+U single point, 18 runs (spin-polarised): from 16 s (20 atoms, 96 k-points, light settings) to 62 s (40 atoms, 48 k-points, light settings) on 16 vCPUs (AMD EPYC), summing to 9.8 min.", "r²SCAN+U search for the lowest filling of the orbitals, 2 runs (20 atoms, 12 k-points, spin-polarised, light settings): 18 s to 8.1 min each on 4 vCPUs (AMD EPYC).", "r²SCAN+U relaxation, 2 runs (20 atoms, spin-polarised, 7 steps): 32 s (90 k-points) and 51 s (96 k-points) on 16 vCPUs (AMD EPYC).", "r²SCAN+U single point with band energies, 2 runs (20 atoms, 200 k-points, spin-polarised): 28 s (bands at 44 k-points) and 54 s (bands at 296 k-points) on 16 vCPUs (AMD EPYC).", "Together these used 4.0 vCPU-hours."]}}